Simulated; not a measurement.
{"formula": "YRh8P2", "space_group": "C2/m", "property": "relaxed structure and formation energy", "method": {"name": "r²SCAN", "program": "dft", "known_error": "On alloys and other crystals with few anions or none in our tests, it missed measured formation enthalpies by 0.05 eV per atom and volumes by 1.5% on average. Its competing phases and elements may have used any of our builds. Put on one zero, their energies agreed within 0.13 meV per atom in nine of ten, but about one magnetic run in fifty ended in another state."}, "notes": ["A learned potential took the relaxation's first steps, and DFT finished it. No distortion of lower symmetry was looked for, except any that an order of spins or orbitals brings, so the crystal may be unstable against one.", "The hull is built from a list of measured and predicted phases of these elements, in the same method. Most of those were relaxed by a learned potential and then loosely by DFT, which in a few left the potential's cell as it was.", "In our tests the cohesive energies of 22 transition metals missed by 0.4 eV per atom on average, and a compound carries its elements' errors in proportion.", "The states at the Fermi level are averaged over about 0.1 eV.", "A label such as Rh1 counts that element's sites, in the structure's order.", "The formation energy is relative to hcp Y (ferromagnetic in r²SCAN, unlike the real metal; the moments lower that metal by about 40 meV per Y atom), fcc Rh and black P (measured enthalpies usually start from red P or else from white P, which lies higher).", "Our list of phases has no other structure of this formula, so none was compared."], "structure": {"cell": {"a": 11.495, "b": 3.917, "c": 8.985, "beta": 126.6}, "sites": [["Y", "2a", 0, 0, 0], ["Rh", "4i", 0.0299, 0, 0.3738], ["Rh", "4i", 0.2573, 0, 0.8976], ["Rh", "4i", 0.3191, 0, 0.6493], ["Rh", "4i", 0.343, 0, 0.3597], ["P", "4i", 0.436, 0, 0.1976]], "relaxed_in": "r²SCAN", "before_relaxation": {"source": "a calculated one from the Open Quantum Materials Database", "space_group": "C2/m", "cell": {"a": 11.595, "b": 3.951, "c": 9.069, "beta": 126.54}, "sites": [["Y", "2a", 0, 0, 0], ["Rh", "4i", 0.03, 0, 0.3737], ["Rh", "4i", 0.2568, 0, 0.8971], ["Rh", "4i", 0.3191, 0, 0.6496], ["Rh", "4i", 0.3428, 0, 0.36], ["P", "4i", 0.4357, 0, 0.1973]]}}, "values": {"formation_energy_eV_per_atom": -0.643, "energy_above_hull_meV_per_atom": 65, "cohesive_energy_eV_per_atom": 5.59, "band_gap_eV": 0.0, "states_at_fermi_level_per_eV_per_atom": 0.67, "unenhanced_sommerfeld_coefficient_mJ_per_K2_per_mol_of_atoms": 1.59, "density_g_per_cm3": 9.96, "volume_Å3_per_atom": 14.76, "magnetic_order": "none", "dimensions_of_bonding": 3, "is_polar": false, "nearest_neighbours_Å": {"Rh–P": 2.21, "Y–P": 3.01}, "neighbours": {"Y": "4 P at 3.01 Å and 12 Rh at 3.07 to 3.29 Å", "Rh1": "2 P at 2.34 Å (114° apart), 9 Rh at 2.69 to 2.85 Å and 1 Y at 3.17 Å", "Rh2": "3 P (1 at 2.21 and 2 at 2.69 Å), 6 Rh at 2.69 to 2.76 Å and 2 Y at 3.07 Å", "Rh3": "1 P at 2.28 Å, 9 Rh at 2.67 to 2.91 Å and 2 Y at 3.21 Å", "Rh4": "1 P at 2.26 Å, 10 Rh at 2.67 to 2.92 Å and 1 Y at 3.29 Å", "P": "7 Rh (5 at 2.21 to 2.34 and 2 at 2.69 Å) and 2 Y at 3.01 Å"}, "shortest_distances_of_other_pairs_Å": {"Y–Y": 3.92}, "lowest_mixture_of_other_formulas": [{"formula": "Rh2P", "space_group": "Fm-3m", "share_of_atoms": 0.409, "formation_energy_eV_per_atom": -0.844, "structure_is_from": "the Materials Project"}, {"formula": "Y2Rh6P", "space_group": "Fm-3m", "share_of_atoms": 0.409, "formation_energy_eV_per_atom": -0.886, "structure_is_from": "Alexandria"}, {"formula": "Rh", "share_of_atoms": 0.182}], "energy_above_that_mixture_meV_per_atom": 65}, "notes_on_the_results": {"notes": ["Through its 4 P, Y shares edges with 2 Y and 4 Rh, and corners with 20 Rh. Through its 2 P, Rh1 shares edges with 1 Y and 1 Rh, and corners with 2 Y and 10 Rh (Rh–P–Rh 72 to 142°). Through its 3 P, Rh2 shares edges with 1 Y and 3 Rh, and corners with 4 Y and 12 Rh (Rh–P–Rh 66 to 142°). Through their 1 P, Rh3 and Rh4 each share corners with 2 Y and 6 Rh (Rh–P–Rh 66 to 133°).", "No lower state came from starting with parallel or opposed spins."]}, "run_times": {"relaxation_and_ground_state": ["The learned potential PET-MAD, first guess at the structure, which DFT may not use (11 atoms): 16 s on 4 vCPUs (AMD EPYC).", "r²SCAN single point, 2 runs (11 atoms): 11 s (200 k-points, light settings) and 13 s (60 k-points, spin-polarised) on 4 vCPUs (AMD EPYC).", "r²SCAN single point, 10 runs (11 atoms): from 7 s to 14 s (both of those: 200 k-points, spin-polarised, light settings) on 16 vCPUs (AMD EPYC), summing to 96 s.", "r²SCAN relaxation (11 atoms, 240 k-points, 7 steps): 13 s on 16 vCPUs (AMD EPYC).", "r²SCAN single point with band energies (11 atoms, 300 k-points, bands at 386 k-points): 17 s on 16 vCPUs (AMD EPYC).", "Together these used 36 vCPU-minutes."]}}